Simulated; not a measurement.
{"formula": "Ba2HgBiAs", "space_group": "Cmc2_1", "property": "band gap", "method": {"name": "HSE06, without phonons or spin–orbit coupling, but for the values that name the coupling", "program": "dft", "known_error": "In our tests on 27 semiconductors to which it gave under 1 eV, HSE06 missed the measured gap by 0.2 eV on average."}, "notes": ["The change that spin–orbit coupling makes to the gap is from HSE06 made self-consistent with it.", "In our tests on 16 gaps under 4 eV, HSE06 with the coupling was 0.2 eV narrower than measured on average, and it can be 1 eV narrower in an ionic crystal."], "caution": "Some of these results are doubtful; see the notes after them.", "structure": {"cell": {"a": 4.82, "b": 17.417, "c": 8.412}, "sites": [["Ba", "4a", 0, 0.0309, 0], ["Ba", "4a", 0, 0.2252, 0.3822], ["Hg", "4a", 0, 0.4082, 0.1641], ["Bi", "4a", 0, 0.4212, 0.7903], ["As", "4a", 0, 0.1657, 0.7449]], "relaxed_in": "r²SCAN+rVV10", "starting_structure": "a calculated one from the Open Quantum Materials Database"}, "values": {"band_gap_eV": 0.06, "gap_type": "direct", "valence_top_at": "Γ", "conduction_bottom_at": "Γ", "least_direct_gap_eV": 0.06, "band_gap_with_spin_orbit_eV": 0.0}, "ground_state": {"method": "r²SCAN+rVV10", "program": "dft", "energy_above_hull_meV_per_atom": 10, "band_gap_eV": 0.0, "band_gap_with_spin_orbit_eV": 0.0, "magnetic_order": "none"}, "notes_on_the_results": {"notes": ["With the coupling, any gap is under 0.05 eV.", "The remaining notes are on the crystal's structure and ground state.", "The ground state's bands, in r²SCAN+rVV10, touch or overlap only slightly, and that functional can close a real gap."]}, "run_times": {"this_property": ["HSE06 single point with band energies, 12 runs (10 atoms): from 19 s (12 k-points, bands at 3 k-points) to 1.8 min (48 k-points, bands at 4 k-points) on 16 vCPUs, summing to 10 min.", "HSE06+SOC single point with band energies (10 atoms, 36 k-points, bands at 2 k-points): 4.6 min on 32 vCPUs (Intel Xeon).", "Together these used 5.2 vCPU-hours."]}}